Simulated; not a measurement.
{"formula": "Ag3Fe2Br8", "space_group": "C2/m", "property": "magnetic ground state among collinear orders", "method": {"name": "r²SCAN+U+rVV10 (U = 2.5 eV on Fe)", "program": "dft", "known_error": "On oxides and halides with a U in our tests, it told rightly whether a magnet has a net moment or is an antiferromagnet in 158 of 184, missed measured ordered moments by 0.3 μB on average, and gave an order to 10 of 11 that really have none. Its competing phases and elements may have used any of our builds. Put on one zero, their energies agreed within 0.13 meV per atom in nine of ten, but about one magnetic run in fifty ended in another state."}, "notes": ["The moments are spins alone, and a site's is that within a sphere whose radius is about 0.4 of its atom's shortest bond.", "A label such as Ag2 counts that element's sites, in the structure's order.", "In our tests on five chlorides and bromides, the gap in r²SCAN with a U was up to 1.5 eV too narrow."], "caution": "Some of these results are doubtful; see the notes after them.", "structure": {"cell": {"a": 13.39, "b": 8.034, "c": 6.896, "beta": 107.93}, "sites": [["Ag", "2a", 0, 0, 0], ["Ag", "4h", 0, 0.2789, 0.5], ["Fe", "4i", 0.3145, 0, 0.8709], ["Br", "4i", 0.1226, 0, 0.7326], ["Br", "4i", 0.3577, 0, 0.2376], ["Br", "8j", 0.1233, 0.2522, 0.2566]], "relaxed_in": "r²SCAN+U+rVV10 (U = 2.5 eV on Fe)", "starting_structure": "a calculated one from the Alexandria database"}, "values": {"magnetic_order": "antiferromagnetic", "kind_of_order_is_decided_in_this_method": true, "net_moment_μB_per_formula_unit": 0.0, "site_moments_μB": {"Ag2": [0.05, -0.05], "Fe": [3.64, -3.64], "Br1": [0.04, -0.04], "Br2": [0.04, -0.04], "Br3": [0.07, -0.07]}, "list_of_orders": [{"order": "spins opposed in none of the Fe–Fe pairs at 4.75 Å, all at 4.93 Å and all at 6.29 Å", "energy_meV_per_magnetic_atom": -11.2}, {"order": "spins opposed in none of the Fe–Fe pairs at 4.75 Å, all at 4.93 Å and none at 6.29 Å", "energy_meV_per_magnetic_atom": -10.7}, {"order": "the ground state's order (spins opposed in all of the Fe–Fe pairs at 4.75 Å, none at 4.93 Å and all at 6.29 Å)", "energy_meV_per_magnetic_atom": -10.1}, {"order": "spins opposed in none of the Fe–Fe pairs at 4.75 Å, none at 4.93 Å and all at 6.29 Å", "energy_meV_per_magnetic_atom": -6.2}, {"order": "parallel spins", "energy_meV_per_magnetic_atom": 0}]}, "ground_state": {"method": "r²SCAN+U+rVV10", "program": "dft", "energy_above_hull_meV_per_atom": 58}, "notes_on_the_results": {"notes": ["By their coarse meshes of k-points, the list's energies can be several meV off.", "Spins are opposed in all of the Fe–Fe pairs at 4.73 Å and in none at 4.92 Å.", "This is the lowest state found from 13 collinear starts. The list's distances and energies, per Fe, are from rougher runs with fewer k-points, on the structure relaxed from parallel spins. With the two compared states relaxed and with the full k-points, this state lies 13.3 meV per Fe below parallel spins. The order that is lowest in the list has no final run to set against this one, so the pattern of the opposed spins is in doubt. The list leaves out further states, from +1.0 up.", "The electrons with a U may settle in several states, and this is the lowest that a search found in this cell."]}}